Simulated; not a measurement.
{"formula": "Sr3IrZn", "space_group": "Pmmn", "property": "plasma frequency and Fermi velocity", "method": {"name": "r²SCAN", "program": "The DFT code and BoltzTraP2 26.3.1", "known_error": "In our tests on 28 metals, its plasma frequencies missed the measured ones by 13% in the median and were mostly too high, most of all in the magnets Fe and FeSn, at 1.7 and 2.6 times the measured."}, "notes": ["BoltzTraP2 interpolated the bands from 770 irreducible k-points. The sums over the Fermi surface are at 300 K, without spin–orbit coupling. The plasma frequency is Drude's, unscreened. All electrons are taken to have one mean free path λ, which isn't calculated. Correlations that make electrons heavier are left out."], "structure": {"origin_choice": 2, "cell": {"a": 4.51, "b": 9.996, "c": 7.091}, "sites": [["Sr", "2a", 0.25, 0.25, 0.255], ["Sr", "4e", 0.25, 0.0588, 0.7117], ["Ir", "2b", 0.25, 0.75, 0.443], ["Zn", "2b", 0.25, 0.75, 0.0961]], "relaxed_in": "r²SCAN", "starting_structure": "a calculated one from the Alexandria database"}, "values": {"plasma_frequency_eV": 3.16, "rms_fermi_velocity_1e5_m_per_s": 4.62, "resistivity_times_mean_free_path_1e-16_ohm_m2": 24.1, "lowest_plasma_frequency_eV": 2.58, "highest_plasma_frequency_eV": 3.85, "resistivity_times_mean_free_path_along_best_axis_1e-16_ohm_m2": 17.5, "resistivity_times_mean_free_path_along_worst_axis_1e-16_ohm_m2": 34.2}, "ground_state": {"method": "r²SCAN", "program": "dft", "energy_above_hull_meV_per_atom": 74, "magnetic_order": "none"}, "notes_on_the_results": {"notes": ["The plasma frequency is 3.85 eV along c, 2.91 along a and 2.58 along b, with a root mean square of 3.16. On their own k-mesh, these sums have 0.57 states per eV and atom at the Fermi level.", "The resistivity times λ is 17.5 × 10⁻¹⁶ Ω m² along c, 26.1 along a and 34.2 along b, with a harmonic mean of 24.1."]}, "run_times": {"this_property": ["r²SCAN single point with band energies, 7 runs (10 atoms, 144 k-points): from 10 s (bands at 54 k-points) to 28 s (bands at 770 k-points) on 16 vCPUs (AMD EPYC), summing to 2.1 min.", "BoltzTraP2, band interpolation and Boltzmann transport, 4 runs (10 atoms): from 3 s (6 bands, 54 irreducible k-points) to 7 s (7 bands, 770 irreducible k-points) on 4 vCPUs (AMD EPYC), summing to 19 s.", "Together these used 35 vCPU-minutes."]}}